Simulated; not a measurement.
{"formula": "Mg2Ga2SeS4", "space_group": "P-3m1", "property": "point defect", "of": {"defect": "Si on Ga's site"}, "method": {"name": "HSE06 supercell at one k-point, with the atoms held where r²SCAN+rVV10 left them after a search in PBEsol, and corrected for its size", "program": "VASP 6.6.1, with our DFT code for the band gap and the permittivities, and pydefect 0.10.1 for the correction", "known_error": "Twenty donors' levels were 0.13 eV from measured ones on average, but the eight deeper than 0.1 eV were 0.3 off and the worst 1.2."}, "notes": ["Charges from +1 to −1 were calculated, in a supercell of 63 atoms whose images lie 9.9 Å apart. There, at one mean-value k-point, away from Γ, VASP relaxed twelve defect structures with PBEsol, and then, with r²SCAN+rVV10, the best at each charge that the defect held. A relaxation stops, often at its first step in the second functional, once it is predicted to gain under 4 meV more in the first or 8 meV in the second, and that gain is counted. One that runs out of steps may have up to 50 meV left. The size correction (after Kumagai and Oba) uses a static permittivity of 7.3 to 10.8 by axis.", "Only the nearest neighbours are listed, so longer bonds may be left out."], "caution": "Some of these results are doubtful; see the notes after them.", "structure": {"cell": {"a": 3.734, "c": 15.343}, "sites": [["Mg", "2d", "1/3", "2/3", 0.1056], ["Ga", "2d", "1/3", "2/3", 0.6661], ["Se", "1a", 0, 0, 0], ["S", "2d", "1/3", "2/3", 0.3971], ["S", "2d", "1/3", "2/3", 0.8084]], "relaxed_in": "r²SCAN+rVV10", "starting_structure": "a calculated one, made by putting other elements into a structure from the Materials Project or the Crystallography Open Database and relaxing it with the learned potential PET-OMat"}, "values": {"host_band_gap_eV": 1.34, "stable_charges": null, "transition_levels": [{"charges": "+1/-1", "above_valence_band_eV": null, "below_conduction_band_eV": null}]}, "ground_state": {"method": "r²SCAN+rVV10", "program": "our DFT code", "energy_above_hull_meV_per_atom": 42, "magnetic_order": "none"}, "notes_on_the_results": {"notes": ["VASP then ran HSE06 on four of the defect's structures and on the perfect cell, with the atoms held. Those are the states that were stable in r²SCAN or might become so, and the hybrid hasn't tested any other charge. The valence-band top is the perfect cell's highest level, moved by r²SCAN's step from its k-point to the true top, and the gap of 1.3 eV is HSE06's by our DFT code.", "As the Fermi level rises through the gap, the defect's charge seems to go from +1 to −1. (+1/−1) isn't settled: at a charge of 0, the study in r²SCAN, with self-interaction taken out, traps its electron, and the hybrid binds it less than that study does, and by under 0.6 eV if at all, on a structure from that study. Whatever that state's energy, the charges +1 and −1 cross 1.27 eV above the valence-band top and 0.07 eV below the conduction-band bottom, so the donor level is at least that deep. The charge of −1 may not be stable at all, since the state at a charge of 0 may lie lower.", "Counting from the valence-band top, the study from r²SCAN+rVV10's energies, in the same gap, has (+1/0) at 1.00 eV. That study's energy at a charge of 0 isn't plain r²SCAN's, whose self-interaction tends to spread a carrier. The trapped electron's energy is taken from its orbital, as calculated in the same structure without that carrier. Not all of that study's levels are settled.", "At a charge of +1, it has 4 S at 2.04 to 2.22 Å, where Ga had 4 S at 2.18 to 2.36 Å. At a charge of −1, it has 3 S at 2.10 to 2.38 Å, where Ga had 4 S at 2.18 to 2.36 Å (of which 1 S is now 3.83 Å away), and lies 1.4 Å off the site.", "With self-interaction taken out, the study in r²SCAN traps an electron 0.34 eV from the conduction-band bottom, at a charge of 0. Methods can differ by half an eV or more on such a carrier, even on one structure.", "These further numbers aren't settled. A state at a charge of 0 isn't counted, since a carrier is bound less than in r²SCAN with its self-interaction taken out. If it is counted, then by HSE06's own states, at +1, 0 and −1, (+1/0) lies 0.08 eV inside the conduction band.", "No starting structure put a second electron into the first one's distortion, so a state with two may lie lower than any here, which would deepen its level or add one.", "The remaining notes are on the crystal's structure and ground state.", "At its size, the gap in r²SCAN+rVV10 is typically 20 to 40% too narrow, by our tests, and can be under half the real one."]}, "run_times": {"this_property": ["Our DFT code, r²SCAN single point (9 atoms, 72 k-points): 4 s on 4 vCPUs (Intel Xeon 6975P-C).", "Our DFT code, r²SCAN single point (9 atoms, 300 k-points): 3 s on 16 vCPUs (AMD EPYC).", "Our DFT code, r²SCAN single point with band energies, 3 runs (9 atoms, 144 k-points): from 10 s (bands at 4 k-points) to 38 s (bands at 95 k-points) on 4 vCPUs, summing to 61 s.", "Our DFT code, HSE06 single point (9 atoms, 98 k-points): 23 s on 16 vCPUs (Intel Xeon).", "Our DFT code, r²SCAN DFPT Γ-point phonons, permittivity and Born charges with their ground state (9 atoms, 144 k-points, 432-point k-mesh for the density and further k-points of its own for the field's response): 3.1 min on 4 vCPUs (Intel Xeon 6975P-C).", "pydefect, finite-size charge corrections, 23 runs: 1 to 3 s each on 4 vCPUs, summing to 50 s.", "Its runs, timed or not, include those on the perfect crystal, and the semilocal search for the defect's structures."]}}